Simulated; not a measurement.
{"formula": "Rb2VO(P2O7)", "space_group": "P2_12_12_1", "property": "band gap", "method": {"name": "HSE06, without phonons or spin–orbit coupling", "program": "dft", "known_error": "In our tests on seven magnetic oxides of Ti or V, HSE06's gap was 0.9 to 2.2 eV wider than the measured one."}, "notes": ["The least direct gap is taken within one spin.", "Excitations within a partly filled d shell can absorb light far below this gap.", "Coordinates of k are in the reciprocal axes of the conventional cell.", "The remaining notes are on the crystal's structure and ground state.", "r²SCAN+U can choose the wrong magnetic order, or give one to a crystal that really has none.", "A U can give moments to a compound with one d electron that really has none, as it does the metal SrVO₃, and VO₂, whose ions really pair."], "caution": "The crystal's structure or ground state is in some doubt; see the notes after the results.", "structure": {"cell": {"a": 7.078, "b": 9.113, "c": 12.975}, "sites": [["Rb", "4a", 0.2269, 0.1702, 0.4079], ["Rb", "4a", 0.2285, 0.6085, 0.5912], ["V", "4a", 0.2471, 0.2414, 0.8081], ["P", "4a", 0.0056, 0.0282, 0.6521], ["P", "4a", 0.088, 0.0118, 0.1627], ["O", "4a", 0.0104, 0.6591, 0.3197], ["O", "4a", 0.0289, 0.9248, 0.0712], ["O", "4a", 0.055, 0.5609, 0.9553], ["O", "4a", 0.0542, 0.1694, 0.7123], ["O", "4a", 0.0908, 0.9254, 0.2647], ["O", "4a", 0.1335, 0.4379, 0.7834], ["O", "4a", 0.1765, 0.195, 0.9204], ["O", "4a", 0.1954, 0.9299, 0.6494]], "relaxed_in": "r²SCAN+U (U = 1 eV on V)", "starting_structure": "a measured one from the Crystallography Open Database"}, "values": {"band_gap_eV": 4.37, "gap_type": "indirect, but nearly direct", "valence_top_at": "Γ", "conduction_bottom_at": "zone-boundary point k = (0, 0.5, 0.5)", "least_direct_gap_eV": 4.4, "least_direct_gap_at": "Γ", "sizes_of_the_largest_moments_within_atomic_spheres_μB": {"V": 0.7}}, "ground_state": {"method": "r²SCAN+U", "program": "dft", "energy_above_hull_meV_per_atom": 0, "band_gap_eV": 2.66, "magnetic_order": "ferromagnetic", "kind_of_order_is_decided_in_this_method": false}, "notes_on_the_results": {"notes": ["Both edges belong to the majority spin.", "The remaining notes are on the crystal's structure and ground state.", "The magnetic order is undecided, since the lowest states are too close to rank with confidence."]}, "run_times": {"this_property": ["HSE06 single point with band energies (52 atoms, 12 k-points, bands at 6 k-points, spin-polarised): 91 s on 32 vCPUs (AMD EPYC)."]}}